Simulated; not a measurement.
{"formula": "BeF2", "space_group": "P3_121", "property": "electronic permittivity and Born charges", "method": {"name": "HSE06 perturbation theory, with the ions held, on the structure from r²SCAN", "program": "dft", "known_error": "In our tests of HSE06 on 19 crystals without moments, the electronic permittivity was typically 2% from the measured one, and at worst 35% too low."}, "notes": ["The indices and the reflectance, at normal incidence, hold well below the gap and above the vibrations, and the polarisability is by Clausius and Mossotti's relation. A single permittivity is a mean over directions, and the single index and the reflectance follow from the mean electronic permittivity. The principal indices are listed lowest first, and the birefringence is their spread.", "Tensors have x along a and y in the plane of a and b, and a Born tensor is that of the atom at its site's listed position, with a row for each direction of the field.", "The structure's stability wasn't tested in HSE06.", "The remaining notes are on the crystal's structure and ground state.", "The gap of a halide in r²SCAN is typically 25 to 35% too narrow, by our tests."], "values": {"electronic_permittivity": 1.78, "refractive_index": 1.33, "principal_refractive_indices": [1.333, 1.333, 1.336], "birefringence": 0.003, "reflectance_below_the_gap": 0.02, "electronic_polarisability_Å3_per_formula_unit": 1.6, "electronic_permittivity_tensor": [[1.78, 0, 0], [0, 1.78, 0], [0, 0, 1.78]], "born_charges_e": [{"site": "Be", "mean": 1.87, "tensor": [[1.76, 0, 0], [0, 1.95, 0.08], [0, -0.08, 1.89]]}, {"site": "F", "mean": -0.93, "tensor": [[-0.76, -0.23, 0.13], [-0.22, -1.09, 0.35], [0.11, 0.36, -0.95]]}]}, "measured": ["Measured on BeF2 (amorphous): refractive index 1.275 (visible light, printed wavelength doubtful)."], "structure": {"cell": {"a": 4.68, "c": 5.139}, "sites": [["Be", "3a", 0.4631, 0, "1/3"], ["F", "6c", 0.1339, 0.7213, 0.4441]], "relaxed_in": "r²SCAN", "starting_structure": "a measured one from the Crystallography Open Database"}, "ground_state": {"method": "r²SCAN", "program": "dft", "energy_above_hull_meV_per_atom": 0, "magnetic_order": "none"}, "run_times": {"this_property": ["HSE06 single point (9 atoms, 3×3×3 k-mesh): 6 s on 16 vCPUs (AMD EPYC).", "HSE06 DFPT permittivity and Born charges with their ground state (9 atoms, 3×3×3 k-mesh, further k-points of its own for the field's response): 9 s on 16 vCPUs (AMD EPYC).", "Together these used 4.0 vCPU-minutes."]}}